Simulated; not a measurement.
{"formula": "AgGeTe2", "space_group": "Pmn2_1", "property": "electric field gradients and quadrupole couplings", "method": {"name": "r²SCAN+rVV10", "program": "dft", "known_error": "In our tests on 74 crystals, 83 quadrupole couplings of various elements lay typically 10% from the measured ones, and within 25% four times in five, though small ones can be far off."}, "notes": ["The gradients are for atoms at rest. Vzz is the tensor's principal value of largest size. A coupling is the size of eQVzz/h, for the isotope's tabulated quadrupole moment Q (Stone, IAEA, INDC(NDS)-0833, 2021). A site's number counts its element's sites in the structure's order.", "Spin–orbit coupling is left out, which can move the gradients at and beside Te. In our tests it moved some heavy elements' by next to nothing, and Bi's in Bi₂Se₃ by over half."], "caution": "Some of these results are doubtful; see the notes after them.", "structure": {"cell": {"a": 5.231, "b": 6.639, "c": 6.719}, "sites": [["Ag", "2a", 0, 0.097, 0], ["Ge", "2a", 0, 0.404, 0.4279], ["Te", "2a", 0, 0.0115, 0.3987], ["Te", "2a", 0, 0.4845, 0.8356]], "relaxed_in": "r²SCAN+rVV10", "starting_structure": "a calculated one from the Alexandria database"}, "values": {"sites": {"Ag": {"Vzz_1e21_V_per_m2": 5.98, "asymmetry": 0.01}, "Ge": {"Vzz_1e21_V_per_m2": -8.22, "asymmetry": 0.37, "Vzz_axis": "at 16° to its shortest bond (to Te)", "isotope": "73Ge", "quadrupole_coupling_size_MHz": 39.0, "highest_NQR_line_MHz": 6.42}, "Te1": {"Vzz_1e21_V_per_m2": 25.3, "asymmetry": 0.35}, "Te2": {"Vzz_1e21_V_per_m2": -42.7, "asymmetry": 0.75}}}, "ground_state": {"method": "r²SCAN+rVV10", "program": "dft", "energy_above_hull_meV_per_atom": 90, "magnetic_order": "none"}, "notes_on_the_results": {"notes": ["By Löwdin's projections, Ge's p orbital along the axis of Vzz holds 0.85 electrons, and the two across it 0.76 each on average. These counts move charge from anions to cations, so they compare only between sites with like neighbours, and to about 0.03 electron. In our tests an imbalance of under 0.2 electron followed the gradient poorly.", "At Ag, Te1 and Te2, a coarser mesh of k-points may change the gradient by up to a quarter, or by 0.04 × 10²¹ V/m² where it is small."]}, "run_times": {"this_property": ["r²SCAN+rVV10 single point with electric field gradients, 2 runs (8 atoms): 27 s (784 k-points) and 47 s (1,728 k-points) on 16 vCPUs (AMD EPYC).", "r²SCAN+rVV10 single point (8 atoms, 420 k-points): 26 s on 16 vCPUs (AMD EPYC).", "Together these used 27 vCPU-minutes."]}}